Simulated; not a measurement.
{"formula": "Ba2HoCu4O8", "space_group": "Cmmm", "property": "electric field gradients and quadrupole couplings", "method": {"name": "r²SCAN", "program": "our DFT code", "known_error": "In our tests on 74 crystals, none a known magnet or with a U, 83 quadrupole couplings lay typically 10% from the measured ones, but small ones can be far off, and in four salts with nearly degenerate d orbitals Fe's Mössbauer splittings were mostly 1.6 to 3 times too large."}, "notes": ["The gradients are for atoms at rest. Vzz is the tensor's principal value of largest size. A coupling is the size of eQVzz/h, for the isotope's tabulated quadrupole moment Q (Stone, IAEA, INDC(NDS)-0833, 2021). A site's number counts its element's sites in the structure's order.", "The gradients are those of the magnetic state, whose order, uneven filling of the orbitals or slight distortion can give a site a gradient or an asymmetry that the structure's symmetry forbids. Where it makes a site's atoms differ, the largest is given. An NQR line leaves out the hyperfine field of that order, which would split it.", "In our tests on five metals of lanthanides with 4f in the core, each relaxed in both codes, our DFT code's and VASP's gradients at atoms other than the lanthanide and Pt differed by up to a quarter, and small ones and their asymmetries by more.", "Any hyperfine field from the 4f moments of Ho is left out.", "The remaining notes are on the crystal's structure and ground state.", "Ho is calculated as trivalent, with its 4f electrons held in the core, so their moment and levels are left out. Its PAW file is pslibrary's, regenerated with an added f projector that was set by agreement with VASP.", "Without a U, r²SCAN can turn an insulating oxide or halide with moments into a metal.", "r²SCAN can give a metal moments that are too large, or that the real one lacks, and can choose the wrong order."], "caution": "Some of these results are doubtful; see the notes after them.", "structure": {"cell": {"a": 3.849, "b": 27.079, "c": 3.847}, "sites": [["Ba", "4i", 0, 0.1349, 0], ["Ho", "2a", 0, 0, 0], ["Cu", "4j", 0, 0.2872, 0.5], ["Cu", "4j", 0, 0.4397, 0.5], ["O", "4i", 0, 0.4478, 0], ["O", "4j", 0, 0.0519, 0.5], ["O", "4j", 0, 0.2182, 0.5], ["O", "4j", 0, 0.3545, 0.5]], "relaxed_in": "r²SCAN", "starting_structure": "a calculated one from the Materials Project"}, "values": {"sites": {"Ba": {"Vzz_1e21_V_per_m2": 10.6, "asymmetry": 0.61, "isotope": "137Ba", "quadrupole_coupling_size_MHz": 60.7, "highest_NQR_line_MHz": 32.2}, "Ho": {"Vzz_1e21_V_per_m2": null}, "Cu1": {"Vzz_1e21_V_per_m2": 6.22, "asymmetry": 0.69, "Vzz_axis": "along a (towards a neighbouring O)", "isotope": "63Cu", "quadrupole_coupling_size_MHz": 33.1, "highest_NQR_line_MHz": 17.8}, "Cu2": {"Vzz_1e21_V_per_m2": -6.76, "asymmetry": 0.05, "Vzz_axis": "along b", "isotope": "63Cu", "quadrupole_coupling_size_MHz": 35.9, "highest_NQR_line_MHz": 18.0}, "O1": {"Vzz_1e21_V_per_m2": 10.9, "asymmetry": 0.21, "isotope": "17O", "quadrupole_coupling_size_MHz": 6.77, "highest_NQR_line_MHz": 2.01}, "O2": {"Vzz_1e21_V_per_m2": 11.0, "asymmetry": 0.19, "isotope": "17O", "quadrupole_coupling_size_MHz": 6.81, "highest_NQR_line_MHz": 2.03}, "O3": {"Vzz_1e21_V_per_m2": 11.3, "asymmetry": 0.9, "isotope": "17O", "quadrupole_coupling_size_MHz": 7.01, "highest_NQR_line_MHz": 1.89}, "O4": {"Vzz_1e21_V_per_m2": 12.2, "asymmetry": 0.21, "isotope": "17O", "quadrupole_coupling_size_MHz": 7.53, "highest_NQR_line_MHz": 2.24}}}, "ground_state": {"method": "r²SCAN", "program": "our DFT code", "energy_above_hull_meV_per_atom": 0, "magnetic_order_without_4f_moments": "antiferromagnetic"}, "notes_on_the_results": {"notes": ["In 10²¹ V/m², Vzz comes out as −3.01 (asymmetry 0.45) at Ho. That isn't given as a value, since the 4f electrons are frozen as a round shell, which leaves out their own gradient.", "By Löwdin's projections, Cu1's d orbitals hold 9.28 electrons, and dxy + dx²−y² − (dxz + dyz)/2 − dz² is +0.23, with z along the axis of Vzz; Cu2's d orbitals hold 9.31 electrons, and dxy + dx²−y² − (dxz + dyz)/2 − dz² is −0.46, with z along the axis of Vzz. These counts move charge from anions to cations, so they compare only between sites with like neighbours, and to about 0.03 electron. A positive imbalance makes Vzz more positive, but uneven p orbitals, which aren't counted, often outweigh it.", "At Ba, O1, O2, O3 and O4, a coarser mesh of k-points may change the gradient by up to a quarter, or by 0.04 × 10²¹ V/m² where it is small.", "Where the asymmetry is near 1, Vzz's sign and axis say little."]}, "run_times": {"this_property": ["Our DFT code, r²SCAN single point with electric field gradients, 2 runs (30 atoms, spin-polarised): 59 s (147 k-points) and 96 s (288 k-points) on 16 vCPUs (AMD EPYC).", "Our DFT code, r²SCAN single point (30 atoms, 242 k-points, spin-polarised): 1.7 min on 16 vCPUs (AMD EPYC).", "Together these used 68 vCPU-minutes."]}}